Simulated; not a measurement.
{"material": "amorphous TiO₂ on InAlAs₂", "family": "amorphous insulators on silicon, germanium and other cubic channels", "design": {"channel": "InAlAs2", "host": "Ti", "guest": null, "share": 0.1, "nitrogen": 0}, "what": "one periodic stack of amorphous TiO₂ and InAlAs₂(001), with two interfaces", "formula": "Al24In24Ti48As40O108", "method": "A stack is periodic, with two abrupt interfaces on InAlAs₂(001), and has no native oxide, interlayer, hydrogen or fixed charge. Both of the channel's faces end in Al and In. The insulator has just enough extra anions to take the electrons of the faces' cut bonds. The channel is an unstrained, ordered cell of eight atoms, and not a random alloy. The insulator was melted and quenched between the faces by the learned potential PET-MAD, with every mass set to 25 u, under restraints that keep the channel whole, its back bonds free of anions, the anions apart and the film unpolarised. Then r²SCAN relaxed it for up to about eight steps at one k-point, with the channel's inner planes held, and lined up the two sides by the potentials at their atoms. The insulator's edges are medians over 6 cells of the glass alone, which PET-MAD quenched and r²SCAN relaxed. They are from PBE0 with 1/ε∞ of exact exchange, in one snapshot of PET-MAD's zero-point and 300 K vibrations. The channel's edges are HSE06's at r²SCAN's lattice, with the valence edge raised as spin–orbit coupling raises r²SCAN's. The code is our DFT code, but for the channel's lattice and spin–orbit shift and the glass's ε∞, which are VASP's.", "check_against_measurements": {"summary": "This method failed its check, against internal photoemission from one group on 12 channels and photoemission from seven groups on silicon. Between channels, a change in the insulator's conduction edge over the channel's valence edge was 0.68 eV off (root mean square), where 0.5 was allowed and predicting no change gives 0.70. A change of insulator was 0.69 eV off for electrons, against 0.64, and 0.87 for holes, against 0.92. Without silica, both were about twice as far off as predicting no change. Against internal photoemission, the conduction edges of insulators other than silica lay 0.5 eV too low on silicon, on average, and 0.5 eV too high on germanium. Barriers for holes were 0.7 eV too high on average, and Al₂O₃'s and HfO₂'s on silicon 0.9 to 2.3 eV too high. Nine of the alloy channels weren't compared, SiGe among them. The channel's gap, which the barrier for electrons subtracts, is unchecked, as are the density, the permittivity and the bonds.", "properties": {}}, "caveats": ["The potential feels no long-range field, and it sets where the ions near the interface end up, and so the interface's dipole. Melting eight pairs again in r²SCAN moved their mean barriers by up to 0.7 eV, and the standard errors leave that out.", "A stack has a gap if r²SCAN gives it over 0.3 eV at its one k-point. The others are averaged in, and the mean is unsound if they are the majority.", "By our own rule, a cell is partly crystallised if its cations' strongest Bragg peak is over half a perfect crystal's. Glassy ones have 0.15 to 0.4 of it, and some lie between.", "The hybrid's gaps of these glasses can miss those of real films by about 2 eV either way. Silica's is 9.9 eV against a measured 8.9 (Afanas'ev and Stesmans, 2000)."], "this_stack": {"electron_barrier_ev": 0.168, "hole_barrier_ev": 3.13, "r2scan_gap_at_one_k_point_ev": 0.882}, "mean_of_all_stacks": {"electron_barrier_ev": 0.323, "hole_barrier_ev": 2.976, "percent_with_a_gap": 100.0}, "partly_crystallised": false, "strongest_bragg_peak_of_the_cations": 0.219, "mean_atom_of_the_channel_faces": {"bonds_to_insulator_anions": 2.312, "bonds_to_insulator_cations": 0.188, "bonds_along_the_face": 0.0, "share_with_under_four_bonds": 0.0}, "largest_force_left_ev_angstrom": 0.113, "quench_ps": 14.1, "structure_from_learned_potential": {"lattice_angstrom": [[11.771, 0.0, 0.0], [0.0, 11.771, 0.0], [0.0, 0.0, 31.659]], "sites_fractional": [["Al", 0.0049, 0.0109, 0.4632], ["In", 0.274, 0.271, 0.4678], ["Al", 0.0091, 0.4713, 0.4555], ["In", 0.2177, 0.6962, 0.4601], ["Al", 0.5374, 0.045, 0.4639], ["In", 0.7753, 0.2706, 0.4729], ["Al", 0.5118, 0.4892, 0.4651], ["In", 0.803, 0.7816, 0.4747], ["As", 0.13, 0.3591, 0.4099], ["As", 0.3926, 0.1323, 0.4172], ["As", 0.1202, 0.871, 0.4198], ["As", 0.3911, 0.6168, 0.4179], ["As", 0.6322, 0.3764, 0.4166], ["As", 0.8802, 0.127, 0.4174], ["As", 0.629, 0.8784, 0.4272], ["As", 0.8923, 0.6262, 0.4214], ["Al", 0.9972, 0.243, 0.3706], ["In", 0.2537, 0.0015, 0.3732], ["Al", 0.0019, 0.7522, 0.3726], ["In", 0.2543, 0.5024, 0.3694], ["Al", 0.5078, 0.2577, 0.372], ["In", 0.7494, 0.9995, 0.3725], ["Al", 0.5037, 0.7522, 0.3751], ["In", 0.7546, 0.5082, 0.3719], ["As", 0.1142, 0.125, 0.3253], ["As", 0.3858, 0.375, 0.3253], ["As", 0.1142, 0.625, 0.3253], ["As", 0.3858, 0.875, 0.3253], ["As", 0.6142, 0.125, 0.3253], ["As", 0.8858, 0.375, 0.3253], ["As", 0.6142, 0.625, 0.3253], ["As", 0.8858, 0.875, 0.3253], ["Al", 0.0, 0.0, 0.2789], ["In", 0.25, 0.25, 0.2789], ["Al", 0.0, 0.5, 0.2789], ["In", 0.25, 0.75, 0.2789], ["Al", 0.5, 0.0, 0.2789], ["In", 0.75, 0.25, 0.2789], ["Al", 0.5, 0.5, 0.2789], ["In", 0.75, 0.75, 0.2789], ["As", 0.1142, 0.375, 0.2324], ["As", 0.3858, 0.125, 0.2324], ["As", 0.1142, 0.875, 0.2324], ["As", 0.3858, 0.625, 0.2324], ["As", 0.6142, 0.375, 0.2324], ["As", 0.8858, 0.125, 0.2324], ["As", 0.6142, 0.875, 0.2324], ["As", 0.8858, 0.625, 0.2324], ["Al", 0.0, 0.25, 0.1859], ["In", 0.25, 0.0, 0.1859], ["Al", 0.0, 0.75, 0.1859], ["In", 0.25, 0.5, 0.1859], ["Al", 0.5, 0.25, 0.1859], ["In", 0.75, 0.0, 0.1859], ["Al", 0.5, 0.75, 0.1859], ["In", 0.75, 0.5, 0.1859], ["As", 0.1142, 0.125, 0.1394], ["As", 0.3858, 0.375, 0.1394], ["As", 0.1142, 0.625, 0.1394], ["As", 0.3858, 0.875, 0.1394], ["As", 0.6142, 0.125, 0.1394], ["As", 0.8858, 0.375, 0.1394], ["As", 0.6142, 0.625, 0.1394], ["As", 0.8858, 0.875, 0.1394], ["Al", 0.9894, 0.0061, 0.0902], ["In", 0.2351, 0.2642, 0.0949], ["Al", 0.0009, 0.5024, 0.0956], ["In", 0.2403, 0.7567, 0.0891], ["Al", 0.5005, 0.9962, 0.0935], ["In", 0.7394, 0.2603, 0.0933], ["Al", 0.5021, 0.5045, 0.0895], ["In", 0.7436, 0.7544, 0.0893], ["As", 0.0975, 0.3789, 0.0477], ["As", 0.376, 0.1278, 0.0573], ["As", 0.0937, 0.8811, 0.0388], ["As", 0.3871, 0.6425, 0.0414], ["As", 0.5982, 0.3642, 0.0422], ["As", 0.868, 0.1352, 0.0445], ["As", 0.5999, 0.8771, 0.0391], ["As", 0.8879, 0.6197, 0.0489], ["Al", 0.979, 0.2397, 0.9878], ["In", 0.2564, 0.0086, 0.0054], ["Al", 0.9864, 0.732, 0.9934], ["In", 0.2637, 0.4845, 0.0083], ["Al", 0.4434, 0.2164, 0.9924], ["In", 0.6911, 0.0519, 0.9993], ["Al", 0.4512, 0.7955, 0.9861], ["In", 0.7752, 0.4609, 0.0082], ["O", 0.2818, 0.234, 0.6246], ["O", 0.4505, 0.3908, 0.6397], ["O", 0.06, 0.9785, 0.6487], ["O", 0.6071, 0.1653, 0.4836], ["Ti", 0.596, 0.273, 0.7027], ["Ti", 0.0261, 0.6611, 0.8311], ["Ti", 0.1551, 0.3866, 0.8445], ["O", 0.5437, 0.7998, 0.833], ["Ti", 0.5281, 0.8226, 0.7046], ["O", 0.2699, 0.8413, 0.6074], ["O", 0.8549, 0.3623, 0.6488], ["O", 0.8956, 0.2047, 0.7281], ["O", 0.4827, 0.1857, 0.6657], ["O", 0.5484, 0.1277, 0.9702], ["O", 0.647, 0.7122, 0.5788], ["O", 0.8716, 0.1889, 0.5234], ["O", 0.665, 0.5365, 0.7825], ["O", 0.3058, 0.4419, 0.772], ["O", 0.4791, 0.5512, 0.7259], ["O", 0.0011, 0.9876, 0.5693], ["O", 0.8729, 0.7543, 0.9581], ["O", 0.2737, 0.6322, 0.5207], ["Ti", 0.8615, 0.2245, 0.6694], ["Ti", 0.8926, 0.3907, 0.9066], ["O", 0.8615, 0.1029, 0.6275], ["O", 0.4466, 0.3051, 0.7266], ["Ti", 0.3116, 0.7482, 0.6504], ["O", 0.621, 0.0339, 0.6128], ["O", 0.2648, 0.8582, 0.7774], ["Ti", 0.4954, 0.714, 0.8868], ["O", 0.3807, 0.9206, 0.9704], ["O", 0.8006, 0.6106, 0.6315], ["Ti", 0.2396, 0.2873, 0.9444], ["O", 0.7532, 0.0069, 0.9353], ["O", 0.1018, 0.6597, 0.9709], ["O", 0.5669, 0.0463, 0.8077], ["O", 0.9751, 0.9305, 0.7847], ["O", 0.6549, 0.4163, 0.6991], ["O", 0.4646, 0.9976, 0.5074], ["Ti", 0.3431, 0.0224, 0.5374], ["O", 0.7253, 0.929, 0.8492], ["Ti", 0.7624, 0.2317, 0.7917], ["O", 0.3133, 0.7026, 0.7145], ["Ti", 0.3192, 0.54, 0.7261], ["O", 0.5355, 0.9248, 0.9089], ["O", 0.7746, 0.8668, 0.6352], ["O", 0.4334, 0.3726, 0.4888], ["O", 0.6387, 0.9288, 0.695], ["O", 0.8427, 0.7639, 0.5437], ["O", 0.2213, 0.25, 0.8869], ["O", 0.472, 0.5295, 0.5712], ["Ti", 0.3567, 0.3005, 0.6708], ["O", 0.3321, 0.1426, 0.9576], ["O", 0.9731, 0.7715, 0.6127], ["Ti", 0.0148, 0.5022, 0.7548], ["O", 0.9084, 0.7701, 0.7006], ["O", 0.1976, 0.4501, 0.9453], ["O", 0.0779, 0.0866, 0.7458], ["Ti", 0.7741, 0.8304, 0.7149], ["O", 0.2877, 0.454, 0.6815], ["O", 0.7526, 0.8576, 0.7713], ["O", 0.0995, 0.7392, 0.7924], ["O", 0.4732, 0.7097, 0.9426], ["O", 0.7167, 0.5636, 0.9593], ["O", 0.4899, 0.1596, 0.8848], ["Ti", 0.2282, 0.2699, 0.5718], ["Ti", 0.2744, 0.775, 0.5556], ["O", 0.6707, 0.2455, 0.8355], ["O", 0.2466, 0.2401, 0.7184], ["Ti", 0.5241, 0.1892, 0.8323], ["O", 0.3726, 0.635, 0.7937], ["O", 0.158, 0.0369, 0.8237], ["O", 0.8456, 0.9839, 0.7048], ["Ti", 0.4939, 0.1244, 0.6118], ["Ti", 0.6146, 0.906, 0.8002], ["O", 0.9368, 0.0026, 0.8718], ["O", 0.8878, 0.5267, 0.7192], ["O", 0.9041, 0.5917, 0.7979], ["Ti", 0.1312, 0.9525, 0.7775], ["O", 0.3845, 0.0323, 0.5921], ["O", 0.4295, 0.769, 0.5482], ["Ti", 0.6801, 0.8959, 0.903], ["Ti", 0.9823, 0.8447, 0.5494], ["O", 0.6807, 0.7399, 0.9012], ["O", 0.65, 0.2272, 0.7526], ["O", 0.0557, 0.5375, 0.5647], ["O", 0.9541, 0.1199, 0.9538], ["O", 0.939, 0.366, 0.4841], ["O", 0.9432, 0.8982, 0.4926], ["O", 0.0756, 0.1281, 0.4857], ["Ti", 0.0835, 0.643, 0.6071], ["O", 0.0821, 0.4946, 0.8113], ["O", 0.5673, 0.6025, 0.4943], ["O", 0.032, 0.2054, 0.6633], ["Ti", 0.0912, 0.2265, 0.7162], ["Ti", 0.783, 0.7386, 0.6004], ["O", 0.4946, 0.5696, 0.8643], ["O", 0.1424, 0.735, 0.6666], ["O", 0.8437, 0.3661, 0.7951], ["Ti", 0.008, 0.239, 0.5178], ["Ti", 0.178, 0.508, 0.5341], ["O", 0.8504, 0.2456, 0.891], ["O", 0.1948, 0.2723, 0.8078], ["Ti", 0.1747, 0.7419, 0.7377], ["O", 0.2683, 0.4222, 0.578], ["O", 0.7962, 0.4919, 0.8733], ["Ti", 0.799, 0.646, 0.9271], ["O", 0.6648, 0.3645, 0.5168], ["Ti", 0.0244, 0.837, 0.6678], ["O", 0.0791, 0.2091, 0.5755], ["Ti", 0.8707, 0.0998, 0.91], ["Ti", 0.3863, 0.7806, 0.8073], ["Ti", 0.7279, 0.0114, 0.6503], ["O", 0.1082, 0.6381, 0.8793], ["O", 0.7087, 0.1774, 0.6744], ["O", 0.3594, 0.7643, 0.8634], ["O", 0.3628, 0.3411, 0.981], ["O", 0.5172, 0.2289, 0.5719], ["Ti", 0.8858, 0.5119, 0.6623], ["O", 0.8291, 0.0879, 0.7954], ["O", 0.8892, 0.3514, 0.9669], ["Ti", 0.5464, 0.2808, 0.5183], ["O", 0.4573, 0.3435, 0.8145], ["Ti", 0.88, 0.9111, 0.8319], ["O", 0.2409, 0.6297, 0.6041], ["O", 0.0541, 0.365, 0.7365], ["O", 0.4227, 0.6411, 0.6439], ["O", 0.2995, 0.1783, 0.5298], ["Ti", 0.9143, 0.0554, 0.7485], ["O", 0.6555, 0.7098, 0.7079], ["O", 0.1028, 0.7535, 0.55], ["O", 0.9199, 0.7727, 0.8496], ["Ti", 0.0898, 0.5602, 0.9279], ["O", 0.0368, 0.3954, 0.8868], ["O", 0.3713, 0.1525, 0.8048], ["O", 0.1602, 0.3485, 0.5167], ["O", 0.9334, 0.5483, 0.9304], ["Ti", 0.5306, 0.6549, 0.5466], ["O", 0.1123, 0.5545, 0.4796], ["O", 0.2506, 0.9044, 0.5232], ["Ti", 0.4047, 0.4945, 0.8262], ["Ti", 0.7896, 0.499, 0.8148], ["O", 0.497, 0.8492, 0.7602], ["O", 0.1383, 0.5847, 0.7346], ["Ti", 0.2579, 0.1349, 0.8466], ["O", 0.1059, 0.8754, 0.722], ["O", 0.3179, 0.0296, 0.8844], ["Ti", 0.0131, 0.0869, 0.6125], ["Ti", 0.6267, 0.5519, 0.727], ["O", 0.4174, 0.8578, 0.6701], ["O", 0.1255, 0.2375, 0.9738], ["Ti", 0.4286, 0.0449, 0.9232], ["Ti", 0.378, 0.5111, 0.6149], ["O", 0.0272, 0.5437, 0.6459], ["Ti", 0.3397, 0.2874, 0.7707], ["O", 0.2824, 0.4655, 0.8578]]}, "structure_after_r2scan": {"lattice_angstrom": [[11.771, 0.0, 0.0], [0.0, 11.771, 0.0], [0.0, 0.0, 31.659]], "sites_fractional": [["Al", 0.0089, 0.0106, 0.4636], ["In", 0.2735, 0.2685, 0.4686], ["Al", 0.0087, 0.4688, 0.4563], ["In", 0.217, 0.6947, 0.4601], ["Al", 0.5382, 0.0441, 0.4641], ["In", 0.7766, 0.2682, 0.4726], ["Al", 0.5105, 0.4893, 0.4654], ["In", 0.8066, 0.7829, 0.4749], ["As", 0.1316, 0.3575, 0.4111], ["As", 0.3931, 0.1323, 0.4181], ["As", 0.1217, 0.8697, 0.4202], ["As", 0.3911, 0.6175, 0.4188], ["As", 0.6324, 0.3751, 0.4176], ["As", 0.8821, 0.1259, 0.4182], ["As", 0.6305, 0.8765, 0.4283], ["As", 0.8926, 0.6259, 0.4223], ["Al", 0.9981, 0.2433, 0.3708], ["In", 0.2547, 0.0018, 0.3732], ["Al", 0.0018, 0.7517, 0.3725], ["In", 0.2546, 0.502, 0.3697], ["Al", 0.5079, 0.2578, 0.372], ["In", 0.7495, 0.999, 0.3728], ["Al", 0.5041, 0.7516, 0.3749], ["In", 0.7538, 0.5074, 0.3721], ["As", 0.1142, 0.125, 0.3253], ["As", 0.3858, 0.375, 0.3253], ["As", 0.1142, 0.625, 0.3253], ["As", 0.3858, 0.875, 0.3253], ["As", 0.6142, 0.125, 0.3253], ["As", 0.8858, 0.375, 0.3253], ["As", 0.6142, 0.625, 0.3253], ["As", 0.8858, 0.875, 0.3253], ["Al", 0.0, 0.0, 0.2789], ["In", 0.25, 0.25, 0.2789], ["Al", 0.0, 0.5, 0.2789], ["In", 0.25, 0.75, 0.2789], ["Al", 0.5, 0.0, 0.2789], ["In", 0.75, 0.25, 0.2789], ["Al", 0.5, 0.5, 0.2789], ["In", 0.75, 0.75, 0.2789], ["As", 0.1142, 0.375, 0.2324], ["As", 0.3858, 0.125, 0.2324], ["As", 0.1142, 0.875, 0.2324], ["As", 0.3858, 0.625, 0.2324], ["As", 0.6142, 0.375, 0.2324], ["As", 0.8858, 0.125, 0.2324], ["As", 0.6142, 0.875, 0.2324], ["As", 0.8858, 0.625, 0.2324], ["Al", 0.0, 0.25, 0.1859], ["In", 0.25, 0.0, 0.1859], ["Al", 0.0, 0.75, 0.1859], ["In", 0.25, 0.5, 0.1859], ["Al", 0.5, 0.25, 0.1859], ["In", 0.75, 0.0, 0.1859], ["Al", 0.5, 0.75, 0.1859], ["In", 0.75, 0.5, 0.1859], ["As", 0.1142, 0.125, 0.1394], ["As", 0.3858, 0.375, 0.1394], ["As", 0.1142, 0.625, 0.1394], ["As", 0.3858, 0.875, 0.1394], ["As", 0.6142, 0.125, 0.1394], ["As", 0.8858, 0.375, 0.1394], ["As", 0.6142, 0.625, 0.1394], ["As", 0.8858, 0.875, 0.1394], ["Al", 0.9901, 0.0054, 0.0904], ["In", 0.235, 0.2638, 0.0956], ["Al", 0.9995, 0.503, 0.0955], ["In", 0.2405, 0.7559, 0.0896], ["Al", 0.501, 0.9959, 0.0937], ["In", 0.7405, 0.2589, 0.0938], ["Al", 0.5026, 0.5034, 0.09], ["In", 0.7439, 0.7537, 0.0902], ["As", 0.0963, 0.3775, 0.0476], ["As", 0.3782, 0.1299, 0.0579], ["As", 0.093, 0.8794, 0.0386], ["As", 0.3882, 0.6422, 0.0419], ["As", 0.5995, 0.3629, 0.0419], ["As", 0.8706, 0.1356, 0.0446], ["As", 0.6012, 0.8749, 0.0397], ["As", 0.8867, 0.6212, 0.0487], ["Al", 0.9838, 0.241, 0.9893], ["In", 0.2571, 0.0081, 0.0076], ["Al", 0.9844, 0.7307, 0.993], ["In", 0.2639, 0.4829, 0.01], ["Al", 0.4474, 0.2183, 0.9936], ["In", 0.693, 0.052, 0.0018], ["Al", 0.4521, 0.7955, 0.988], ["In", 0.778, 0.4595, 0.0085], ["O", 0.2768, 0.235, 0.6271], ["O", 0.4442, 0.3934, 0.6412], ["O", 0.0623, 0.9768, 0.651], ["O", 0.6102, 0.1626, 0.4844], ["Ti", 0.5968, 0.2719, 0.7049], ["Ti", 0.0305, 0.6591, 0.8326], ["Ti", 0.1564, 0.3819, 0.8456], ["O", 0.5461, 0.7941, 0.8349], ["Ti", 0.5298, 0.8276, 0.7077], ["O", 0.2775, 0.8386, 0.6088], ["O", 0.8601, 0.3594, 0.6506], ["O", 0.8986, 0.2036, 0.7309], ["O", 0.4851, 0.1885, 0.6659], ["O", 0.5493, 0.1252, 0.971], ["O", 0.6515, 0.7142, 0.5803], ["O", 0.8717, 0.184, 0.5246], ["O", 0.6668, 0.538, 0.7828], ["O", 0.3056, 0.4379, 0.7752], ["O", 0.4784, 0.5473, 0.7283], ["O", 0.0007, 0.9888, 0.5721], ["O", 0.8743, 0.75, 0.9558], ["O", 0.2707, 0.6326, 0.5222], ["Ti", 0.8655, 0.2227, 0.6726], ["Ti", 0.8945, 0.3872, 0.9074], ["O", 0.8651, 0.1006, 0.6309], ["O", 0.448, 0.3003, 0.7289], ["Ti", 0.314, 0.747, 0.6526], ["O", 0.6282, 0.0346, 0.6141], ["O", 0.2682, 0.8559, 0.7785], ["Ti", 0.4975, 0.7112, 0.8887], ["O", 0.383, 0.9217, 0.9719], ["O", 0.8001, 0.61, 0.6344], ["Ti", 0.2431, 0.2859, 0.9458], ["O", 0.7565, 0.0077, 0.9377], ["O", 0.1038, 0.66, 0.972], ["O", 0.5715, 0.0462, 0.8112], ["O", 0.9714, 0.928, 0.7886], ["O", 0.6545, 0.4153, 0.7007], ["O", 0.4654, 0.9986, 0.5083], ["Ti", 0.346, 0.0235, 0.5392], ["O", 0.7265, 0.9227, 0.8524], ["Ti", 0.7637, 0.2345, 0.7946], ["O", 0.3137, 0.6995, 0.7166], ["Ti", 0.3171, 0.5365, 0.7294], ["O", 0.54, 0.9238, 0.9113], ["O", 0.7751, 0.8643, 0.6401], ["O", 0.4362, 0.3719, 0.4902], ["O", 0.6393, 0.9341, 0.6981], ["O", 0.8462, 0.7676, 0.5469], ["O", 0.2237, 0.2471, 0.8881], ["O", 0.4786, 0.5305, 0.5721], ["Ti", 0.3558, 0.2982, 0.6723], ["O", 0.3358, 0.1437, 0.9588], ["O", 0.973, 0.7708, 0.616], ["Ti", 0.0153, 0.4981, 0.7566], ["O", 0.9081, 0.7679, 0.7038], ["O", 0.1973, 0.4482, 0.9465], ["O", 0.0772, 0.0825, 0.7505], ["Ti", 0.7753, 0.8306, 0.717], ["O", 0.2841, 0.448, 0.6866], ["O", 0.7515, 0.8575, 0.7736], ["O", 0.1018, 0.7476, 0.7954], ["O", 0.4719, 0.7097, 0.9441], ["O", 0.7225, 0.5557, 0.957], ["O", 0.4953, 0.1598, 0.8873], ["Ti", 0.2273, 0.2712, 0.5734], ["Ti", 0.2774, 0.7739, 0.5566], ["O", 0.6715, 0.2519, 0.8379], ["O", 0.2488, 0.2336, 0.7212], ["Ti", 0.5268, 0.1888, 0.835], ["O", 0.3732, 0.632, 0.7961], ["O", 0.1602, 0.0294, 0.8271], ["O", 0.8478, 0.9827, 0.7082], ["Ti", 0.5005, 0.1246, 0.6122], ["Ti", 0.6166, 0.9045, 0.8033], ["O", 0.9398, 0.9945, 0.875], ["O", 0.8908, 0.5216, 0.7201], ["O", 0.9076, 0.5929, 0.7977], ["Ti", 0.1304, 0.9419, 0.7821], ["O", 0.3897, 0.0326, 0.5939], ["O", 0.4324, 0.7662, 0.548], ["Ti", 0.6839, 0.8924, 0.9071], ["Ti", 0.9841, 0.8475, 0.5503], ["O", 0.6786, 0.7359, 0.903], ["O", 0.6523, 0.2283, 0.7552], ["O", 0.0557, 0.5386, 0.5667], ["O", 0.9591, 0.1214, 0.9546], ["O", 0.9396, 0.3641, 0.4859], ["O", 0.947, 0.8989, 0.494], ["O", 0.0786, 0.1267, 0.4874], ["Ti", 0.0842, 0.644, 0.6085], ["O", 0.0826, 0.4947, 0.8135], ["O", 0.5708, 0.5999, 0.4953], ["O", 0.0355, 0.2018, 0.6668], ["Ti", 0.0938, 0.2203, 0.7202], ["Ti", 0.7865, 0.7394, 0.6034], ["O", 0.4955, 0.5665, 0.8664], ["O", 0.1442, 0.7374, 0.6689], ["O", 0.8469, 0.3693, 0.7964], ["Ti", 0.0064, 0.2366, 0.519], ["Ti", 0.1755, 0.5071, 0.5345], ["O", 0.8504, 0.2422, 0.892], ["O", 0.1949, 0.2673, 0.8092], ["Ti", 0.1763, 0.7412, 0.739], ["O", 0.2697, 0.4238, 0.5785], ["O", 0.8015, 0.4971, 0.8736], ["Ti", 0.8019, 0.6397, 0.9246], ["O", 0.6702, 0.3619, 0.5185], ["Ti", 0.0242, 0.8366, 0.6704], ["O", 0.0779, 0.21, 0.5774], ["Ti", 0.8741, 0.0974, 0.9118], ["Ti", 0.3887, 0.778, 0.8095], ["Ti", 0.7305, 0.0127, 0.6533], ["O", 0.1136, 0.6382, 0.88], ["O", 0.7116, 0.1753, 0.6775], ["O", 0.3611, 0.7651, 0.8653], ["O", 0.3648, 0.3418, 0.9818], ["O", 0.5199, 0.2285, 0.5726], ["Ti", 0.8887, 0.5099, 0.6633], ["O", 0.8297, 0.0913, 0.7992], ["O", 0.8924, 0.3502, 0.9672], ["Ti", 0.551, 0.2801, 0.5182], ["O", 0.4578, 0.3418, 0.8169], ["Ti", 0.8807, 0.9032, 0.836], ["O", 0.2411, 0.6285, 0.6066], ["O", 0.0587, 0.3612, 0.7395], ["O", 0.423, 0.6392, 0.6458], ["O", 0.2984, 0.1779, 0.5327], ["Ti", 0.9147, 0.0548, 0.7528], ["O", 0.652, 0.7124, 0.7099], ["O", 0.1045, 0.7551, 0.5539], ["O", 0.9186, 0.7624, 0.8532], ["Ti", 0.0947, 0.5612, 0.9293], ["O", 0.0369, 0.3864, 0.8867], ["O", 0.3735, 0.1502, 0.8074], ["O", 0.1598, 0.3477, 0.5186], ["O", 0.9403, 0.5439, 0.9308], ["Ti", 0.5371, 0.6555, 0.5469], ["O", 0.1109, 0.5534, 0.4809], ["O", 0.2516, 0.9058, 0.526], ["Ti", 0.4045, 0.4915, 0.8288], ["Ti", 0.7924, 0.5025, 0.8152], ["O", 0.4981, 0.8521, 0.7633], ["O", 0.1382, 0.5847, 0.738], ["Ti", 0.2606, 0.1295, 0.8495], ["O", 0.1045, 0.8744, 0.7251], ["O", 0.3235, 0.029, 0.8868], ["Ti", 0.0166, 0.0873, 0.6152], ["Ti", 0.6251, 0.5523, 0.7278], ["O", 0.4174, 0.8573, 0.6734], ["O", 0.1309, 0.2339, 0.9757], ["Ti", 0.4337, 0.0444, 0.927], ["Ti", 0.3795, 0.5133, 0.6139], ["O", 0.0295, 0.5442, 0.648], ["Ti", 0.3407, 0.2826, 0.773], ["O", 0.2819, 0.4626, 0.8603]]}, "definitions": "The barrier for holes is the channel's valence edge less the insulator's, and that for electrons is the insulator's conduction edge less the channel's. By our own rule, the glass's valence edge passes over one filled level for every 20 anions, which in oxides usually puts it 0.2 to 0.7 eV under the highest, and with nitrogen can put it further. Its conduction edge passes over up to as many empty levels that are spread over fewer than ten atoms.", "run_times": ["r²SCAN and HSE06 on the channel's crystal in our DFT code (8 atoms): 322 s on 16 vCPUs (Intel Xeon).", "melt, quench and vibrations of the glass with PET-MAD, 6 runs (105 atoms): 1,273 to 3,228 s each on 4 vCPUs (AMD EPYC, Intel Xeon).", "r²SCAN relaxation of the glass in our DFT code, 6 runs (105 atoms): 143 to 1,404 s each on 16 vCPUs (AMD EPYC, Intel Xeon).", "levels of the glass in our DFT code, once with HSE06 and twice with dielectric-dependent PBE0, 6 runs (105 atoms): 282 to 732 s each on 16 vCPUs (AMD EPYC).", "melt and quench of the insulator on the channel with PET-MAD, 10 runs (244 atoms): 1,185 to 1,393 s each on 16 vCPUs (AMD EPYC).", "r²SCAN relaxation of the stack in our DFT code, 10 runs (244 atoms): 188 to 841 s each on 16 vCPUs (AMD EPYC, Intel Xeon)."]}